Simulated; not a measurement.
{"material": "amorphous Al₁O₀.₆N₀.₆ on InP", "family": "amorphous insulators on silicon, germanium and other cubic channels", "design": {"channel": "InP", "host": "Al", "guest": "Al", "share": 0.5, "nitrogen": 0.5}, "what": "one periodic stack of amorphous Al₁O₀.₆N₀.₆ and InP(001), with two interfaces", "formula": "Al87In48N57O57P40", "method": "A stack is periodic, with two abrupt interfaces on InP(001), and has no native oxide, interlayer, hydrogen or fixed charge. Both of the channel's faces end in In. The insulator has just enough extra anions to take the electrons of the faces' cut bonds. The insulator was melted and quenched between the faces by the learned potential PET-MAD, with every mass set to 25 u, under restraints that keep the channel whole, its back bonds free of anions, the anions apart and the film unpolarised. Then r²SCAN relaxed it for up to about eight steps at one k-point, with the channel's inner planes held, and lined up the two sides by the potentials at their atoms. The insulator's edges are medians over 6 cells of the glass alone, which PET-MAD quenched and r²SCAN relaxed. They are from PBE0 with 1/ε∞ of exact exchange, in one snapshot of PET-MAD's zero-point and 300 K vibrations. The channel's edges are HSE06's at r²SCAN's lattice, with the valence edge raised as spin–orbit coupling raises r²SCAN's. The code is our DFT code, but for the channel's lattice and spin–orbit shift and the glass's ε∞, which are VASP's.", "check_against_measurements": {"summary": "This method failed its check, against internal photoemission from one group on 12 channels and photoemission from seven groups on silicon. Between channels, a change in the insulator's conduction edge over the channel's valence edge was 0.68 eV off (root mean square), where 0.5 was allowed and predicting no change gives 0.70. A change of insulator was 0.69 eV off for electrons, against 0.64, and 0.87 for holes, against 0.92. Without silica, both were about twice as far off as predicting no change. Against internal photoemission, the conduction edges of insulators other than silica lay 0.5 eV too low on silicon, on average, and 0.5 eV too high on germanium. Barriers for holes were 0.7 eV too high on average, and Al₂O₃'s and HfO₂'s on silicon 0.9 to 2.3 eV too high. Nine of the alloy channels weren't compared, SiGe among them. The channel's gap, which the barrier for electrons subtracts, is unchecked, as are the density, the permittivity and the bonds.", "properties": {}}, "caveats": ["The potential feels no long-range field, and it sets where the ions near the interface end up, and so the interface's dipole. Melting eight pairs again in r²SCAN moved their mean barriers by up to 0.7 eV, and the standard errors leave that out.", "A stack has a gap if r²SCAN gives it over 0.3 eV at its one k-point. The others are averaged in, and the mean is unsound if they are the majority.", "By our own rule, a cell is partly crystallised if its cations' strongest Bragg peak is over half a perfect crystal's. Glassy ones have 0.15 to 0.4 of it, and some lie between.", "The hybrid's gaps of these glasses can miss those of real films by about 2 eV either way. Silica's is 9.9 eV against a measured 8.9 (Afanas'ev and Stesmans, 2000)."], "against_photoemission": "This very pair wasn't compared. In the check's Al₂O₃ on InP, the insulator's conduction edge over the channel's valence edge is within 0.1 eV of one group's measured value, and the barrier for holes is 1.08 eV above what follows from that group's gap of the insulator. Nitrogen moves the valence edge, and this design may miss by another amount.", "this_stack": {"electron_barrier_ev": 2.206, "hole_barrier_ev": 1.16, "r2scan_gap_at_one_k_point_ev": 0.994}, "mean_of_all_stacks": {"electron_barrier_ev": 2.004, "hole_barrier_ev": 1.364, "percent_with_a_gap": 80.0}, "partly_crystallised": false, "strongest_bragg_peak_of_the_cations": 0.136, "mean_atom_of_the_channel_faces": {"bonds_to_insulator_anions": 2.0, "bonds_to_insulator_cations": 0.688, "bonds_along_the_face": 0.0, "share_with_under_four_bonds": 0.0}, "largest_force_left_ev_angstrom": 0.1, "quench_ps": 14.1, "structure_from_learned_potential": {"lattice_angstrom": [[11.81, 0.0, 0.0], [0.0, 11.81, 0.0], [0.0, 0.0, 34.032]], "sites_fractional": [["In", 0.0475, 0.03, 0.4338], ["In", 0.2732, 0.2823, 0.4307], ["In", 0.9951, 0.506, 0.4373], ["In", 0.2094, 0.7417, 0.4443], ["In", 0.5221, 0.062, 0.4548], ["In", 0.7584, 0.2687, 0.4305], ["In", 0.4851, 0.5117, 0.4366], ["In", 0.762, 0.7844, 0.431], ["P", 0.1257, 0.3886, 0.3917], ["P", 0.3863, 0.1297, 0.3954], ["P", 0.1284, 0.8741, 0.3915], ["P", 0.3637, 0.6437, 0.396], ["P", 0.6232, 0.3896, 0.39], ["P", 0.8891, 0.1309, 0.3941], ["P", 0.6268, 0.9072, 0.3928], ["P", 0.8768, 0.6373, 0.3929], ["In", 0.0055, 0.2561, 0.3474], ["In", 0.2607, 0.0037, 0.3495], ["In", 0.0025, 0.7542, 0.3467], ["In", 0.2574, 0.5112, 0.3481], ["In", 0.5044, 0.2542, 0.3484], ["In", 0.7587, 0.0061, 0.3472], ["In", 0.5057, 0.7627, 0.3514], ["In", 0.7521, 0.5054, 0.3472], ["P", 0.125, 0.125, 0.3036], ["P", 0.375, 0.375, 0.3036], ["P", 0.125, 0.625, 0.3036], ["P", 0.375, 0.875, 0.3036], ["P", 0.625, 0.125, 0.3036], ["P", 0.875, 0.375, 0.3036], ["P", 0.625, 0.625, 0.3036], ["P", 0.875, 0.875, 0.3036], ["In", 0.0, 0.0, 0.2603], ["In", 0.25, 0.25, 0.2603], ["In", 0.0, 0.5, 0.2603], ["In", 0.25, 0.75, 0.2603], ["In", 0.5, 0.0, 0.2603], ["In", 0.75, 0.25, 0.2603], ["In", 0.5, 0.5, 0.2603], ["In", 0.75, 0.75, 0.2603], ["P", 0.125, 0.375, 0.2169], ["P", 0.375, 0.125, 0.2169], ["P", 0.125, 0.875, 0.2169], ["P", 0.375, 0.625, 0.2169], ["P", 0.625, 0.375, 0.2169], ["P", 0.875, 0.125, 0.2169], ["P", 0.625, 0.875, 0.2169], ["P", 0.875, 0.625, 0.2169], ["In", 0.0, 0.25, 0.1735], ["In", 0.25, 0.0, 0.1735], ["In", 0.0, 0.75, 0.1735], ["In", 0.25, 0.5, 0.1735], ["In", 0.5, 0.25, 0.1735], ["In", 0.75, 0.0, 0.1735], ["In", 0.5, 0.75, 0.1735], ["In", 0.75, 0.5, 0.1735], ["P", 0.125, 0.125, 0.1301], ["P", 0.375, 0.375, 0.1301], ["P", 0.125, 0.625, 0.1301], ["P", 0.375, 0.875, 0.1301], ["P", 0.625, 0.125, 0.1301], ["P", 0.875, 0.375, 0.1301], ["P", 0.625, 0.625, 0.1301], ["P", 0.875, 0.875, 0.1301], ["In", 0.0041, 0.9928, 0.0862], ["In", 0.2566, 0.2434, 0.0876], ["In", 0.9985, 0.5023, 0.0882], ["In", 0.2515, 0.7485, 0.086], ["In", 0.5019, 0.9978, 0.087], ["In", 0.7527, 0.2461, 0.089], ["In", 0.5015, 0.4972, 0.0874], ["In", 0.7471, 0.7538, 0.0877], ["P", 0.135, 0.3785, 0.0475], ["P", 0.3764, 0.1179, 0.0426], ["P", 0.1072, 0.8533, 0.0383], ["P", 0.3901, 0.6316, 0.043], ["P", 0.6249, 0.3658, 0.0477], ["P", 0.8785, 0.1206, 0.0443], ["P", 0.6339, 0.8827, 0.0426], ["P", 0.8634, 0.6207, 0.046], ["In", 0.9777, 0.2799, 0.0116], ["In", 0.2601, 0.9677, 0.0071], ["In", 0.9786, 0.7164, 0.9927], ["In", 0.2351, 0.5346, 0.0065], ["In", 0.511, 0.243, 0.0007], ["In", 0.7274, 0.0325, 0.9984], ["In", 0.5231, 0.7524, 0.9966], ["In", 0.7578, 0.4781, 0.0039], ["Al", 0.7267, 0.4555, 0.8609], ["Al", 0.2797, 0.3527, 0.94], ["O", 0.098, 0.4444, 0.8248], ["Al", 0.9152, 0.3931, 0.6752], ["Al", 0.0119, 0.5823, 0.5186], ["Al", 0.7695, 0.9784, 0.8632], ["Al", 0.813, 0.1631, 0.6598], ["Al", 0.3992, 0.2614, 0.7658], ["N", 0.157, 0.1137, 0.7108], ["O", 0.3427, 0.1818, 0.5869], ["N", 0.3115, 0.9414, 0.6894], ["O", 0.0007, 0.9913, 0.4904], ["O", 0.029, 0.5084, 0.903], ["O", 0.6979, 0.9282, 0.6024], ["N", 0.9402, 0.0708, 0.7502], ["N", 0.487, 0.1571, 0.8885], ["N", 0.5352, 0.5026, 0.6884], ["O", 0.2766, 0.5018, 0.9489], ["N", 0.6485, 0.4769, 0.8158], ["Al", 0.9304, 0.7203, 0.8004], ["O", 0.4115, 0.5211, 0.5019], ["Al", 0.7295, 0.0734, 0.5801], ["N", 0.3035, 0.7732, 0.8179], ["N", 0.1205, 0.6179, 0.4807], ["Al", 0.4651, 0.4559, 0.7368], ["N", 0.7453, 0.5989, 0.8854], ["O", 0.0424, 0.2608, 0.8692], ["O", 0.3013, 0.6581, 0.5647], ["Al", 0.4034, 0.9202, 0.9432], ["O", 0.5321, 0.9871, 0.954], ["O", 0.0428, 0.9075, 0.6917], ["Al", 0.3526, 0.5215, 0.9014], ["Al", 0.7632, 0.8101, 0.9314], ["N", 0.2446, 0.2749, 0.4933], ["N", 0.8451, 0.3998, 0.4615], ["N", 0.7721, 0.691, 0.5736], ["Al", 0.1108, 0.5354, 0.6617], ["N", 0.8567, 0.5741, 0.5072], ["O", 0.8813, 0.0303, 0.6552], ["O", 0.9552, 0.5903, 0.7713], ["Al", 0.4578, 0.8237, 0.8116], ["O", 0.8943, 0.1793, 0.9307], ["Al", 0.0893, 0.1982, 0.6707], ["O", 0.1894, 0.304, 0.6624], ["Al", 0.6685, 0.6069, 0.5968], ["Al", 0.3713, 0.3752, 0.5067], ["N", 0.4012, 0.493, 0.6204], ["O", 0.5295, 0.0729, 0.6075], ["Al", 0.9579, 0.4691, 0.8022], ["Al", 0.0927, 0.0801, 0.7586], ["O", 0.3725, 0.8389, 0.9851], ["N", 0.2876, 0.4033, 0.556], ["O", 0.7964, 0.0189, 0.8142], ["Al", 0.5858, 0.0998, 0.9285], ["O", 0.4842, 0.2894, 0.541], ["N", 0.9513, 0.704, 0.8532], ["N", 0.2412, 0.832, 0.5035], ["O", 0.1923, 0.7823, 0.6519], ["Al", 0.6666, 0.9995, 0.7073], ["N", 0.7075, 0.8485, 0.8813], ["Al", 0.1547, 0.4827, 0.8713], ["Al", 0.7762, 0.7922, 0.6134], ["Al", 0.5738, 0.7766, 0.4835], ["Al", 0.8794, 0.9386, 0.7788], ["Al", 0.3971, 0.5746, 0.668], ["Al", 0.3911, 0.3266, 0.5888], ["Al", 0.9817, 0.9892, 0.6077], ["Al", 0.1966, 0.6904, 0.699], ["Al", 0.4407, 0.725, 0.5697], ["O", 0.7009, 0.0873, 0.8916], ["O", 0.634, 0.4974, 0.9614], ["O", 0.1133, 0.3191, 0.9487], ["Al", 0.9134, 0.9792, 0.7033], ["Al", 0.1621, 0.9906, 0.6738], ["Al", 0.9207, 0.0281, 0.9245], ["Al", 0.1892, 0.0009, 0.9037], ["O", 0.0768, 0.6669, 0.5564], ["Al", 0.0152, 0.845, 0.858], ["O", 0.9154, 0.803, 0.5285], ["O", 0.787, 0.3266, 0.5447], ["N", 0.5357, 0.3231, 0.7522], ["Al", 0.4175, 0.0212, 0.8686], ["O", 0.8762, 0.4659, 0.8454], ["Al", 0.7775, 0.3464, 0.5961], ["Al", 0.777, 0.2744, 0.9407], ["N", 0.6105, 0.7446, 0.9416], ["O", 0.6727, 0.4552, 0.6114], ["N", 0.4281, 0.3231, 0.9551], ["Al", 0.9976, 0.7844, 0.572], ["O", 0.403, 0.1174, 0.7496], ["Al", 0.7029, 0.7961, 0.7518], ["O", 0.6381, 0.4287, 0.5073], ["N", 0.7433, 0.2039, 0.6135], ["Al", 0.3393, 0.831, 0.648], ["O", 0.1989, 0.04, 0.4679], ["Al", 0.2471, 0.1055, 0.815], ["Al", 0.6314, 0.2143, 0.7286], ["Al", 0.5344, 0.5753, 0.8181], ["N", 0.6086, 0.6188, 0.4717], ["Al", 0.9046, 0.5857, 0.8806], ["N", 0.6705, 0.6862, 0.6445], ["Al", 0.5469, 0.5475, 0.5172], ["O", 0.2785, 0.0049, 0.9466], ["O", 0.1253, 0.1788, 0.798], ["Al", 0.9032, 0.2328, 0.7423], ["Al", 0.6281, 0.5986, 0.9217], ["Al", 0.8814, 0.4078, 0.515], ["N", 0.4295, 0.558, 0.778], ["N", 0.8819, 0.3807, 0.9696], ["N", 0.9289, 0.2403, 0.6865], ["N", 0.7596, 0.2599, 0.7557], ["N", 0.6642, 0.1424, 0.682], ["Al", 0.0405, 0.3972, 0.5902], ["O", 0.4196, 0.3555, 0.4554], ["O", 0.9128, 0.391, 0.6189], ["Al", 0.4748, 0.1285, 0.5565], ["O", 0.4782, 0.8766, 0.4601], ["Al", 0.0619, 0.2922, 0.821], ["Al", 0.5478, 0.4008, 0.9293], ["N", 0.0494, 0.4415, 0.7004], ["N", 0.6509, 0.2257, 0.8215], ["Al", 0.3877, 0.8953, 0.5017], ["Al", 0.2793, 0.5232, 0.5884], ["O", 0.8698, 0.0362, 0.5685], ["O", 0.8765, 0.7192, 0.9448], ["O", 0.3476, 0.2281, 0.814], ["N", 0.2798, 0.3764, 0.8856], ["Al", 0.2888, 0.0481, 0.728], ["N", 0.7826, 0.7733, 0.7964], ["N", 0.7217, 0.818, 0.4894], ["Al", 0.3196, 0.6614, 0.7801], ["Al", 0.3772, 0.8245, 0.7229], ["N", 0.2436, 0.7523, 0.7447], ["Al", 0.9552, 0.5635, 0.7176], ["N", 0.4159, 0.7277, 0.6818], ["Al", 0.7358, 0.5169, 0.4763], ["O", 0.6324, 0.1359, 0.5463], ["N", 0.6654, 0.1807, 0.9682], ["N", 0.4401, 0.8345, 0.6076], ["N", 0.9342, 0.826, 0.6207], ["Al", 0.7236, 0.726, 0.8453], ["Al", 0.0201, 0.4532, 0.9509], ["N", 0.253, 0.5469, 0.6874], ["N", 0.4163, 0.0534, 0.5111], ["Al", 0.1814, 0.8481, 0.7852], ["N", 0.4114, 0.8695, 0.8922], ["N", 0.6815, 0.339, 0.9017], ["Al", 0.0333, 0.7889, 0.659], ["N", 0.5023, 0.5264, 0.8993], ["N", 0.1091, 0.0763, 0.631], ["O", 0.4689, 0.9782, 0.8222], ["Al", 0.2761, 0.1251, 0.5008], ["Al", 0.7247, 0.1331, 0.7897], ["Al", 0.7964, 0.7176, 0.5226], ["Al", 0.1614, 0.3376, 0.5333], ["N", 0.6258, 0.0694, 0.7542], ["N", 0.2226, 0.9959, 0.7765], ["O", 0.5875, 0.9091, 0.6738], ["O", 0.966, 0.3284, 0.7818], ["O", 0.823, 0.9462, 0.9534], ["Al", 0.5552, 0.9299, 0.6202], ["O", 0.1327, 0.5037, 0.6116], ["O", 0.2501, 0.6114, 0.878], ["Al", 0.2017, 0.695, 0.5263], ["Al", 0.4981, 0.0112, 0.7716], ["N", 0.0602, 0.9231, 0.5636], ["Al", 0.9293, 0.9498, 0.5316], ["O", 0.6429, 0.1995, 0.4721], ["Al", 0.5559, 0.8008, 0.8897], ["O", 0.477, 0.7898, 0.5251], ["O", 0.5063, 0.2948, 0.627], ["N", 0.1495, 0.8629, 0.8842], ["N", 0.4914, 0.8576, 0.7585], ["O", 0.0683, 0.5612, 0.9835], ["N", 0.7903, 0.9085, 0.7277], ["Al", 0.2685, 0.7725, 0.8705], ["O", 0.6471, 0.6959, 0.7203], ["O", 0.0689, 0.0714, 0.9259], ["Al", 0.352, 0.2369, 0.8682], ["Al", 0.1935, 0.1421, 0.5889], ["Al", 0.6296, 0.2152, 0.8706], ["Al", 0.6553, 0.3453, 0.7886], ["N", 0.8227, 0.5049, 0.6967], ["O", 0.3222, 0.3629, 0.7365], ["Al", 0.2104, 0.3957, 0.7023], ["Al", 0.1399, 0.9584, 0.5166], ["N", 0.0186, 0.856, 0.7974], ["O", 0.5456, 0.6107, 0.565], ["N", 0.026, 0.4278, 0.5359], ["Al", 0.5984, 0.1815, 0.6348], ["N", 0.5546, 0.7224, 0.8395], ["N", 0.0421, 0.6622, 0.6877], ["Al", 0.6899, 0.5784, 0.688], ["Al", 0.6375, 0.2737, 0.5191], ["N", 0.2721, 0.0901, 0.868], ["O", 0.1992, 0.0782, 0.5421], ["Al", 0.5373, 0.4364, 0.6381], ["Al", 0.5707, 0.7571, 0.6779], ["O", 0.1099, 0.2665, 0.5785], ["Al", 0.0386, 0.2182, 0.9161], ["O", 0.916, 0.9576, 0.8789]]}, "structure_after_r2scan": {"lattice_angstrom": [[11.81, 0.0, 0.0], [0.0, 11.81, 0.0], [0.0, 0.0, 34.032]], "sites_fractional": [["In", 0.0427, 0.0236, 0.4324], ["In", 0.2672, 0.2753, 0.4286], ["In", 0.9894, 0.503, 0.4371], ["In", 0.2037, 0.7352, 0.4425], ["In", 0.5188, 0.0518, 0.4531], ["In", 0.753, 0.2616, 0.4287], ["In", 0.4782, 0.5042, 0.4352], ["In", 0.759, 0.7814, 0.4301], ["P", 0.1215, 0.3872, 0.3909], ["P", 0.3833, 0.1238, 0.3942], ["P", 0.1253, 0.8696, 0.3901], ["P", 0.361, 0.6411, 0.395], ["P", 0.6198, 0.3865, 0.3891], ["P", 0.8871, 0.1274, 0.3929], ["P", 0.6245, 0.9062, 0.392], ["P", 0.874, 0.635, 0.3919], ["In", 0.0039, 0.2546, 0.3471], ["In", 0.2576, 0.0003, 0.3492], ["In", 0.9998, 0.7513, 0.3461], ["In", 0.2551, 0.5082, 0.348], ["In", 0.5011, 0.2506, 0.3483], ["In", 0.7577, 0.0044, 0.3468], ["In", 0.5039, 0.7605, 0.3514], ["In", 0.7504, 0.503, 0.3472], ["P", 0.125, 0.125, 0.3036], ["P", 0.375, 0.375, 0.3036], ["P", 0.125, 0.625, 0.3036], ["P", 0.375, 0.875, 0.3036], ["P", 0.625, 0.125, 0.3036], ["P", 0.875, 0.375, 0.3036], ["P", 0.625, 0.625, 0.3036], ["P", 0.875, 0.875, 0.3036], ["In", 0.0, 0.0, 0.2603], ["In", 0.25, 0.25, 0.2603], ["In", 0.0, 0.5, 0.2603], ["In", 0.25, 0.75, 0.2603], ["In", 0.5, 0.0, 0.2603], ["In", 0.75, 0.25, 0.2603], ["In", 0.5, 0.5, 0.2603], ["In", 0.75, 0.75, 0.2603], ["P", 0.125, 0.375, 0.2169], ["P", 0.375, 0.125, 0.2169], ["P", 0.125, 0.875, 0.2169], ["P", 0.375, 0.625, 0.2169], ["P", 0.625, 0.375, 0.2169], ["P", 0.875, 0.125, 0.2169], ["P", 0.625, 0.875, 0.2169], ["P", 0.875, 0.625, 0.2169], ["In", 0.0, 0.25, 0.1735], ["In", 0.25, 0.0, 0.1735], ["In", 0.0, 0.75, 0.1735], ["In", 0.25, 0.5, 0.1735], ["In", 0.5, 0.25, 0.1735], ["In", 0.75, 0.0, 0.1735], ["In", 0.5, 0.75, 0.1735], ["In", 0.75, 0.5, 0.1735], ["P", 0.125, 0.125, 0.1301], ["P", 0.375, 0.375, 0.1301], ["P", 0.125, 0.625, 0.1301], ["P", 0.375, 0.875, 0.1301], ["P", 0.625, 0.125, 0.1301], ["P", 0.875, 0.375, 0.1301], ["P", 0.625, 0.625, 0.1301], ["P", 0.875, 0.875, 0.1301], ["In", 0.0054, 0.9911, 0.0856], ["In", 0.2568, 0.2425, 0.0869], ["In", 0.9998, 0.5005, 0.0873], ["In", 0.2525, 0.7469, 0.0849], ["In", 0.5023, 0.9963, 0.086], ["In", 0.7524, 0.2458, 0.0881], ["In", 0.502, 0.4962, 0.0867], ["In", 0.7482, 0.7525, 0.0867], ["P", 0.134, 0.376, 0.0451], ["P", 0.3744, 0.1134, 0.0408], ["P", 0.1051, 0.8485, 0.0367], ["P", 0.3886, 0.6277, 0.0409], ["P", 0.6221, 0.3621, 0.0456], ["P", 0.8764, 0.1168, 0.0428], ["P", 0.6323, 0.8789, 0.0405], ["P", 0.8603, 0.6142, 0.0442], ["In", 0.9739, 0.2771, 0.0099], ["In", 0.2604, 0.9598, 0.0046], ["In", 0.974, 0.7093, 0.9905], ["In", 0.232, 0.5313, 0.0031], ["In", 0.5084, 0.2371, 0.998], ["In", 0.7268, 0.0281, 0.9959], ["In", 0.5221, 0.7479, 0.9937], ["In", 0.7552, 0.4722, 0.0007], ["Al", 0.7214, 0.4447, 0.8571], ["Al", 0.2764, 0.3428, 0.9376], ["O", 0.0945, 0.4312, 0.8216], ["Al", 0.9079, 0.3805, 0.6727], ["Al", 0.0056, 0.5733, 0.5166], ["Al", 0.7652, 0.9673, 0.8607], ["Al", 0.8061, 0.15, 0.6574], ["Al", 0.3922, 0.249, 0.7624], ["N", 0.1507, 0.1017, 0.7079], ["O", 0.3363, 0.1736, 0.5838], ["N", 0.3025, 0.9282, 0.6859], ["O", 0.9949, 0.9826, 0.4883], ["O", 0.0241, 0.4952, 0.8995], ["O", 0.6892, 0.9145, 0.599], ["N", 0.9348, 0.0574, 0.7468], ["N", 0.4829, 0.1462, 0.8849], ["N", 0.528, 0.4907, 0.6856], ["O", 0.2742, 0.492, 0.9462], ["N", 0.6424, 0.4657, 0.812], ["Al", 0.9291, 0.7078, 0.798], ["O", 0.4058, 0.511, 0.4989], ["Al", 0.7205, 0.061, 0.5778], ["N", 0.2971, 0.7616, 0.8148], ["N", 0.1133, 0.6108, 0.4781], ["Al", 0.4596, 0.4435, 0.7345], ["N", 0.7417, 0.5891, 0.8813], ["O", 0.0369, 0.2478, 0.8661], ["O", 0.2949, 0.6468, 0.5621], ["Al", 0.3985, 0.9104, 0.9399], ["O", 0.5272, 0.9763, 0.9501], ["O", 0.0374, 0.8957, 0.6877], ["Al", 0.3495, 0.5104, 0.8986], ["Al", 0.7573, 0.8019, 0.9287], ["N", 0.2384, 0.2656, 0.4905], ["N", 0.8399, 0.3927, 0.4584], ["N", 0.7661, 0.6777, 0.5712], ["Al", 0.1021, 0.5232, 0.6588], ["N", 0.8515, 0.5666, 0.5033], ["O", 0.8747, 0.018, 0.652], ["O", 0.9514, 0.5776, 0.7681], ["Al", 0.4507, 0.8116, 0.8082], ["O", 0.89, 0.1705, 0.9276], ["Al", 0.0825, 0.1876, 0.6684], ["O", 0.1842, 0.2913, 0.6588], ["Al", 0.6618, 0.5944, 0.5947], ["Al", 0.3661, 0.3649, 0.5048], ["N", 0.3941, 0.4781, 0.6174], ["O", 0.5239, 0.0611, 0.6044], ["Al", 0.9547, 0.4564, 0.7991], ["Al", 0.0869, 0.0673, 0.7559], ["O", 0.3684, 0.8288, 0.9814], ["N", 0.2809, 0.3937, 0.553], ["O", 0.791, 0.0063, 0.8113], ["Al", 0.5807, 0.0904, 0.9256], ["O", 0.4786, 0.2806, 0.5378], ["N", 0.9566, 0.6892, 0.8499], ["N", 0.2341, 0.8232, 0.5009], ["O", 0.1857, 0.7653, 0.6478], ["Al", 0.6607, 0.9842, 0.7051], ["N", 0.7025, 0.8366, 0.8777], ["Al", 0.151, 0.4711, 0.8683], ["Al", 0.7685, 0.779, 0.6113], ["Al", 0.5675, 0.7671, 0.4817], ["Al", 0.8751, 0.9265, 0.7763], ["Al", 0.3895, 0.5616, 0.6653], ["Al", 0.3825, 0.3197, 0.5875], ["Al", 0.9736, 0.9784, 0.606], ["Al", 0.1881, 0.6766, 0.696], ["Al", 0.4336, 0.7139, 0.5675], ["O", 0.6959, 0.0761, 0.8886], ["O", 0.6328, 0.4873, 0.9574], ["O", 0.1106, 0.3104, 0.9455], ["Al", 0.9083, 0.9664, 0.7004], ["Al", 0.1553, 0.981, 0.6709], ["Al", 0.9163, 0.0193, 0.9214], ["Al", 0.1849, 0.991, 0.9009], ["O", 0.0701, 0.658, 0.5539], ["Al", 0.012, 0.8331, 0.8553], ["O", 0.9097, 0.7938, 0.5256], ["O", 0.7786, 0.3175, 0.542], ["N", 0.5295, 0.3097, 0.7488], ["Al", 0.4132, 0.0105, 0.8654], ["O", 0.8707, 0.4543, 0.8414], ["Al", 0.7694, 0.3341, 0.5939], ["Al", 0.7729, 0.2659, 0.9378], ["N", 0.6063, 0.7348, 0.9381], ["O", 0.6645, 0.4426, 0.6086], ["N", 0.4255, 0.3124, 0.9512], ["Al", 0.99, 0.7745, 0.5697], ["O", 0.398, 0.1051, 0.7453], ["Al", 0.7056, 0.7792, 0.7487], ["O", 0.6315, 0.419, 0.5034], ["N", 0.7358, 0.1914, 0.6109], ["Al", 0.3312, 0.818, 0.645], ["O", 0.1939, 0.0322, 0.4652], ["Al", 0.2418, 0.0936, 0.8121], ["Al", 0.6243, 0.1991, 0.7262], ["Al", 0.5272, 0.5628, 0.8157], ["N", 0.6027, 0.6105, 0.4691], ["Al", 0.9012, 0.5735, 0.8765], ["N", 0.6633, 0.6747, 0.642], ["Al", 0.5407, 0.5377, 0.5148], ["O", 0.2746, 0.996, 0.9438], ["O", 0.1198, 0.1659, 0.795], ["Al", 0.8966, 0.2191, 0.7398], ["Al", 0.6253, 0.5888, 0.9183], ["Al", 0.8735, 0.3992, 0.5126], ["N", 0.4224, 0.5462, 0.7752], ["N", 0.8789, 0.3731, 0.9665], ["N", 0.9221, 0.2276, 0.6836], ["N", 0.7525, 0.2457, 0.7525], ["N", 0.6583, 0.1276, 0.6793], ["Al", 0.0319, 0.3857, 0.5874], ["O", 0.4141, 0.3463, 0.4526], ["O", 0.9047, 0.3782, 0.6158], ["Al", 0.468, 0.12, 0.5546], ["O", 0.4725, 0.8675, 0.4579], ["Al", 0.0568, 0.2795, 0.818], ["Al", 0.5452, 0.391, 0.9259], ["N", 0.0426, 0.4282, 0.6972], ["N", 0.6458, 0.2144, 0.8186], ["Al", 0.3818, 0.8861, 0.4999], ["Al", 0.2706, 0.5121, 0.5862], ["O", 0.8613, 0.0264, 0.5659], ["O", 0.87, 0.7125, 0.9431], ["O", 0.3419, 0.2163, 0.8107], ["N", 0.2767, 0.3655, 0.8828], ["Al", 0.2824, 0.035, 0.725], ["N", 0.781, 0.7592, 0.7937], ["N", 0.7144, 0.8107, 0.4879], ["Al", 0.3118, 0.6484, 0.7777], ["Al", 0.3668, 0.8112, 0.7198], ["N", 0.2353, 0.7378, 0.7418], ["Al", 0.9485, 0.5504, 0.7148], ["N", 0.4089, 0.7152, 0.6783], ["Al", 0.7293, 0.5085, 0.4735], ["O", 0.6255, 0.1257, 0.5434], ["N", 0.661, 0.1726, 0.9648], ["N", 0.4303, 0.8261, 0.6041], ["N", 0.9264, 0.8144, 0.6179], ["Al", 0.7153, 0.714, 0.8417], ["Al", 0.0169, 0.4453, 0.9481], ["N", 0.245, 0.5343, 0.6833], ["N", 0.4112, 0.0447, 0.5084], ["Al", 0.1762, 0.8361, 0.7828], ["N", 0.4058, 0.8585, 0.8888], ["N", 0.6783, 0.3289, 0.898], ["Al", 0.0277, 0.7759, 0.6557], ["N", 0.4994, 0.5164, 0.8956], ["N", 0.1017, 0.0665, 0.628], ["O", 0.4628, 0.9659, 0.819], ["Al", 0.2702, 0.116, 0.4987], ["Al", 0.718, 0.1202, 0.7872], ["Al", 0.7905, 0.7089, 0.5206], ["Al", 0.1549, 0.3281, 0.5305], ["N", 0.6205, 0.0544, 0.7515], ["N", 0.2177, 0.9839, 0.7733], ["O", 0.5805, 0.8962, 0.6709], ["O", 0.9614, 0.316, 0.7785], ["O", 0.8168, 0.9392, 0.95], ["Al", 0.5474, 0.9176, 0.6179], ["O", 0.1243, 0.4917, 0.6085], ["O", 0.2468, 0.5992, 0.8748], ["Al", 0.195, 0.6864, 0.5245], ["Al", 0.4912, 0.998, 0.7683], ["N", 0.0524, 0.9135, 0.5614], ["Al", 0.9234, 0.9406, 0.5296], ["O", 0.6373, 0.1904, 0.4695], ["Al", 0.5505, 0.7903, 0.8865], ["O", 0.4688, 0.7778, 0.5224], ["O", 0.4999, 0.282, 0.6242], ["N", 0.1465, 0.8538, 0.8805], ["N", 0.4792, 0.8458, 0.7549], ["O", 0.0651, 0.5558, 0.9793], ["N", 0.7863, 0.8939, 0.7242], ["Al", 0.264, 0.7613, 0.8676], ["O", 0.6417, 0.6828, 0.7178], ["O", 0.0643, 0.0617, 0.9226], ["Al", 0.3476, 0.2258, 0.8653], ["Al", 0.1869, 0.133, 0.5867], ["Al", 0.6258, 0.2041, 0.8676], ["Al", 0.6492, 0.3327, 0.7854], ["N", 0.8166, 0.4934, 0.6928], ["O", 0.3156, 0.3505, 0.7329], ["Al", 0.204, 0.3836, 0.6988], ["Al", 0.1336, 0.9487, 0.5151], ["N", 0.0139, 0.8453, 0.7944], ["O", 0.539, 0.6, 0.5625], ["N", 0.0188, 0.4185, 0.5327], ["Al", 0.5912, 0.1687, 0.6328], ["N", 0.5484, 0.7114, 0.8359], ["N", 0.0339, 0.6496, 0.6845], ["Al", 0.6827, 0.5653, 0.6856], ["Al", 0.6306, 0.2642, 0.5169], ["N", 0.268, 0.0796, 0.8649], ["O", 0.1935, 0.0681, 0.5398], ["Al", 0.5303, 0.4229, 0.6361], ["Al", 0.564, 0.7447, 0.6762], ["O", 0.1021, 0.2558, 0.5748], ["Al", 0.0345, 0.2087, 0.9135], ["O", 0.9117, 0.9459, 0.8761]]}, "definitions": "The barrier for holes is the channel's valence edge less the insulator's, and that for electrons is the insulator's conduction edge less the channel's. By our own rule, the glass's valence edge passes over one filled level for every 20 anions, which in oxides usually puts it 0.2 to 0.7 eV under the highest, and with nitrogen can put it further. Its conduction edge passes over up to as many empty levels that are spread over fewer than ten atoms.", "run_times": ["r²SCAN and HSE06 on the channel's crystal in our DFT code (8 atoms): 28 s on 16 vCPUs (AMD EPYC).", "melt, quench and vibrations of the glass with PET-MAD, 6 runs (132 atoms): 2,852 to 2,933 s each on 4 vCPUs (AMD EPYC).", "r²SCAN relaxation of the glass in our DFT code, 6 runs (132 atoms): 133 to 817 s each on 16 vCPUs (AMD EPYC, Intel Xeon).", "levels of the glass in our DFT code, once with HSE06 and twice with dielectric-dependent PBE0, 6 runs (132 atoms): 118 to 254 s each on 16 vCPUs (AMD EPYC, Intel Xeon).", "melt and quench of the insulator on the channel with PET-MAD, 10 runs (289 atoms): 719 to 1,410 s each on 16 vCPUs (AMD EPYC, Intel Xeon).", "r²SCAN relaxation of the stack in our DFT code, 10 runs (289 atoms): 166 to 870 s each on 16 vCPUs (AMD EPYC, Intel Xeon)."]}